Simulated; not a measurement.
{"material": "amorphous SiO₂/largely crystalline HfO₂ with an oxide layer of Pm, at 3.6×10¹⁴ cations/cm²", "family": "thinner and thicker dipole layers between amorphous silica and largely crystalline hafnia", "design": {"dopant": "Pm", "codopant": null, "share": 50, "cations": 4}, "added_cations_1e14_per_cm2": {"Pm": 3.63}, "method": "Learned potentials made this structure. NEP89 quenched the two films, and PET-MAD relaxed them, and then, with every mass set to 25 u, melted the middle of the stack at 5000 K, held it at 3200 K for 4.5 ps, cooled it to 1400 K in 9 ps and then to 100 K, and relaxed it. r²SCAN in our DFT code at 500 eV (PAW, Γ point, dipole correction) then relaxed it for up to 12 steps, towards 0.12 eV/Å. Atoms tagged 0 stayed where the potentials put them, and those tagged 2 moved as one body. The undoped stacks' and crystalline oxides' values were calculated beforehand in our DFT code, with the same PAW files. A threshold shift is the vacuum step of a blank, which is the same stack with a layer of HfO₂, less this stack's. The learned potential is poor for open 4f shells, so it melted La in place of Pm, and only the DFT relaxation tells the two apart. There Pm is trivalent, with its 4f electrons held in the core, so their levels are left out of the gap. The blank's layer has as many cations as this one. What HSE06 adds to the blank is taken from a blank with eight. No cell was tested for whether bonds still join the silica to the hafnia.", "check_against_measurements": "At this dose the method failed its check. With La, Al and Y, mean shifts from the blank were 0.165 V off, where predicting no shift gives 0.166, though the three came out in the measured order. From the stack with no layer, which wasn't the check's zero, they were 0.05 V off. The measured values were interpolated or scaled from other doses, and the other elements and quantities are unchecked at this one. No measured shift was compared for Pm.", "limits": "There is no silicon channel, gate metal or fixed charge, and the layer was put at the interface by hand. The potentials have no explicit long-range electrostatics. PET-MAD's energies favour large dipoles more than r²SCAN's do, so it probably exaggerates differences between layers. The slab's free faces can set its gap. The melt's height is fixed by an assumed volume for each oxide, which the added thickness mostly repeats.", "note": "This is one small glass. Its step scatters from glass to glass by 0.6 to 1.2 V, depending on the layer, so only the mean of many is a prediction. A state's shares are as our DFT code divides it among the atoms, and another division would give other shares.", "caution": "Some of these results are doubtful; see the notes after them.", "zero_of_the_shifts": "The blank only adds HfO₂ to HfO₂, which should shift nothing, yet its vacuum step lies 0.21 ± 0.05 V from that of the stack with no layer, for an unknown cause. So the zero of these shifts is unsure by about that much, and those from the blank were mostly more negative than the measured ones.", "threshold_shift_of_all_cells_V": {"mean": -0.421, "standard_error": 0.082, "cells": 128, "mean_from_the_stack_with_no_layer": -0.207}, "r2SCAN": {"vacuum_step_hafnia_less_silica_eV": 0.211, "slab_gap_eV": 3.614, "highest_filled_state_shares": {"O": 0.95, "Si": 0.0, "Hf": 0.05, "Pm": 0.0}, "lowest_empty_state_shares": {"O": 0.6, "Si": 0.13, "Hf": 0.04, "Pm": 0.23}, "threshold_shift_V": -1.434, "largest_force_left_eV_per_angstrom": 0.113, "dopants": {"Pm": {"effective_coordination_number": 5.37, "oxygen_bond_angstrom": 2.371, "share_of_its_oxygens_on_Si": 0.44, "share_of_its_oxygens_on_Hf": 0.56}}, "Si_O_Si_bridges": 42, "oxygens_on_one_Si": 12, "O_O_bonds": 0}, "structure_from_the_learned_potentials": {"cell_angstrom": [10.5, 10.5, 28.0], "elements": "O O Si O Si O Si O O O O Si O Si O O Si O O O O O O Si O O O O Si O O O Si Si Si O O Si O O Si O Si O O Si Si O O Si O Si Si O Si Si O O O O O O O O O O O Si O O Si Si Hf O O Hf O Hf Hf O O O O O O Hf O Hf O O O O O Hf Hf O Hf Hf O O Hf Hf O O Hf Hf Hf O O Hf O Hf O O O O O O Hf Hf O O O Hf O Hf O O O O O O O O O O O O Hf O O O Hf Hf Pm O O Pm O O O Pm Pm O", "tags": "1110001100010010101011111100111101111010010011000101000010111001101101012222221122122222112122221221112112112121112222121212112111211111211211211111111111", "positions_angstrom": [[7.2, 2.851, 10.363], [3.439, 5.77, 9.822], [0.38, 5.443, 12.016], [10.055, 2.446, 8.979], [4.059, 4.326, 6.029], [10.076, 6.903, 7.821], [2.573, 6.864, 10.716], [7.777, 5.479, 16.843], [9.13, 8.247, 5.942], [6.52, 6.773, 7.784], [8.006, 0.011, 5.874], [5.951, 6.548, 11.175], [5.602, 4.932, 5.963], [1.937, 6.441, 5.721], [1.373, 7.39, 9.73], [5.473, 0.71, 6.612], [7.761, 2.738, 15.547], [7.048, 4.171, 8.016], [7.489, 6.693, 11.735], [9.766, 10.467, 7.727], [8.461, 0.62, 10.188], [5.761, 7.823, 10.097], [5.48, 0.888, 9.531], [3.958, 1.518, 9.388], [4.172, 3.114, 9.598], [10.01, 6.665, 11.405], [3.003, 5.303, 5.183], [2.064, 6.485, 7.347], [9.44, 5.28, 14.686], [8.258, 2.513, 17.073], [1.749, 3.738, 9.36], [5.953, 5.155, 10.326], [3.913, 1.186, 6.456], [8.641, 6.621, 10.599], [7.149, 4.302, 9.631], [1.042, 7.95, 14.024], [1.908, 5.862, 11.831], [9.46, 9.825, 6.237], [8.494, 5.176, 9.86], [7.665, 1.368, 8.069], [1.809, 9.397, 5.979], [8.271, 7.808, 9.546], [6.841, 5.403, 6.961], [6.835, 9.361, 7.988], [8.588, 6.605, 14.486], [0.54, 3.035, 10.125], [6.793, 7.977, 8.843], [0.389, 10.054, 5.453], [3.007, 0.001, 5.746], [0.796, 9.51, 13.732], [3.948, 2.685, 5.737], [3.238, 4.357, 9.075], [1.074, 7.456, 8.182], [0.328, 6.162, 5.416], [9.141, 1.09, 8.743], [9.542, 6.713, 6.294], [2.374, 1.864, 13.179], [3.537, 4.511, 7.51], [6.668, 0.75, 11.91], [8.084, 1.315, 14.794], [10.454, 4.062, 11.214], [3.166, 1.264, 7.901], [1.465, 8.93, 7.542], [0.751, 1.696, 11.071], [3.313, 8.128, 11.287], [2.218, 7.992, 5.217], [1.589, 10.051, 12.381], [6.845, 1.241, 10.39], [8.254, 5.712, 6.181], [3.173, 0.89, 10.69], [6.946, 0.243, 7.118], [2.026, 1.034, 11.862], [9.838, 8.841, 22.379], [2.834, 2.344, 20.811], [8.083, 4.748, 22.806], [8.087, 0.933, 21.291], [9.833, 2.346, 20.808], [4.585, 0.933, 21.294], [4.68, 3.708, 16.512], [8.152, 1.231, 19.265], [2.835, 7.591, 20.794], [1.086, 9.985, 22.811], [3.508, 8.737, 17.102], [8.089, 9.99, 22.812], [9.837, 5.064, 20.991], [6.337, 8.842, 22.383], [6.335, 10.318, 21.002], [1.088, 6.179, 21.274], [5.793, 3.511, 18.144], [9.604, 7.753, 17.445], [4.583, 9.989, 22.817], [2.989, 3.852, 18.084], [9.841, 7.592, 20.791], [2.837, 3.597, 22.392], [6.336, 3.6, 22.387], [8.084, 2.304, 22.763], [2.851, 1.933, 18.605], [9.835, 3.598, 22.39], [9.838, 10.318, 20.996], [6.202, 3.134, 15.355], [5.136, 9.567, 16.112], [9.857, 1.935, 18.383], [4.588, 2.302, 22.767], [3.896, 1.614, 16.823], [6.272, 6.31, 18.026], [1.086, 0.932, 21.29], [2.645, 1.448, 15.197], [1.088, 1.193, 19.205], [1.086, 7.543, 22.75], [1.516, 4.224, 16.754], [1.087, 4.742, 22.808], [2.401, 7.953, 15.552], [10.434, 3.917, 18.184], [6.444, 0.253, 17.041], [6.336, 5.065, 20.986], [8.089, 7.549, 22.745], [6.332, 2.344, 20.807], [2.838, 5.062, 20.994], [2.697, 7.318, 18.621], [8.087, 6.182, 21.272], [4.499, 6.45, 19.079], [4.588, 4.746, 22.808], [7.991, 6.218, 19.206], [2.836, 8.84, 22.382], [5.09, 5.618, 16.423], [10.222, 8.871, 18.941], [1.082, 2.299, 22.764], [6.366, 7.971, 16.979], [2.236, 6.361, 16.745], [8.615, 3.823, 14.606], [6.338, 7.595, 20.793], [9.758, 10.005, 13.661], [0.957, 6.38, 19.11], [10.373, 5.282, 16.017], [6.458, 9.042, 14.586], [4.065, 7.948, 14.625], [4.59, 7.548, 22.745], [4.57, 1.034, 19.204], [6.378, 1.683, 18.503], [2.836, 10.316, 20.998], [9.695, 10.41, 17.733], [4.149, 0.16, 14.656], [4.587, 6.181, 21.273], [9.432, 5.746, 17.91], [6.307, 6.578, 14.652], [1.578, 8.996, 18.753], [1.53, 10.134, 15.091], [8.45, 9.491, 15.905], [2.894, 3.601, 15.364], [0.056, 5.066, 13.522], [5.142, 6.722, 12.516], [8.819, 1.377, 12.73], [4.676, 9.254, 12.686], [1.246, 2.134, 16.755]]}, "structure_after_r2SCAN": {"cell_angstrom": [10.5, 10.5, 28.0], "elements": "O O Si O Si O Si O O O O Si O Si O O Si O O O O O O Si O O O O Si O O O Si Si Si O O Si O O Si O Si O O Si Si O O Si O Si Si O Si Si O O O O O O O O O O O Si O O Si Si Hf O O Hf O Hf Hf O O O O O O Hf O Hf O O O O O Hf Hf O Hf Hf O O Hf Hf O O Hf Hf Hf O O Hf O Hf O O O O O O Hf Hf O O O Hf O Hf O O O O O O O O O O O O Hf O O O Hf Hf Pm O O Pm O O O Pm Pm O", "tags": "1110001100010010101011111100111101111010010011000101000010111001101101012222221122122222112122221221112112112121112222121212112111211111211211211111111111", "positions_angstrom": [[7.166, 2.842, 10.357], [3.429, 5.799, 9.815], [0.381, 5.497, 11.972], [10.055, 2.446, 8.979], [4.059, 4.326, 6.029], [10.076, 6.903, 7.821], [2.586, 6.918, 10.733], [7.64, 5.383, 16.599], [9.13, 8.247, 5.942], [6.52, 6.773, 7.784], [8.006, 0.011, 5.874], [5.925, 6.547, 11.152], [5.602, 4.932, 5.963], [1.937, 6.441, 5.721], [1.384, 7.422, 9.725], [5.473, 0.71, 6.612], [7.685, 2.562, 15.361], [7.048, 4.171, 8.016], [7.45, 6.758, 11.685], [9.766, 10.467, 7.727], [8.449, 0.616, 10.179], [5.729, 7.818, 10.066], [5.44, 0.9, 9.556], [3.908, 1.505, 9.399], [4.123, 3.103, 9.638], [9.988, 6.739, 11.413], [3.003, 5.303, 5.183], [2.064, 6.485, 7.347], [9.361, 5.064, 14.497], [8.097, 2.399, 16.921], [1.74, 3.745, 9.269], [5.923, 5.138, 10.327], [3.913, 1.186, 6.456], [8.626, 6.655, 10.597], [7.131, 4.302, 9.64], [1.051, 7.781, 13.782], [1.918, 5.896, 11.817], [9.46, 9.825, 6.237], [8.451, 5.214, 9.851], [7.665, 1.368, 8.069], [1.809, 9.397, 5.979], [8.277, 7.842, 9.526], [6.841, 5.403, 6.961], [6.835, 9.361, 7.988], [8.44, 6.296, 14.173], [0.524, 3.109, 10.087], [6.793, 7.977, 8.843], [0.389, 10.054, 5.453], [3.007, 0.001, 5.746], [0.628, 9.316, 13.632], [3.948, 2.685, 5.737], [3.233, 4.371, 9.084], [1.074, 7.456, 8.182], [0.328, 6.162, 5.416], [9.141, 1.09, 8.743], [9.542, 6.713, 6.294], [2.422, 1.624, 13.078], [3.537, 4.511, 7.51], [6.658, 0.624, 11.879], [8.005, 1.102, 14.693], [10.447, 4.233, 11.033], [3.166, 1.264, 7.901], [1.465, 8.93, 7.542], [0.685, 1.827, 11.1], [3.287, 8.196, 11.334], [2.218, 7.992, 5.217], [1.04, 10.089, 12.213], [6.82, 1.238, 10.397], [8.254, 5.712, 6.181], [3.016, 0.798, 10.579], [6.946, 0.243, 7.118], [1.88, 0.935, 11.761], [9.668, 8.734, 22.186], [2.664, 2.237, 20.617], [7.913, 4.641, 22.612], [7.917, 0.827, 21.097], [9.662, 2.239, 20.614], [4.415, 0.827, 21.1], [4.575, 3.577, 16.255], [7.97, 1.139, 19.086], [2.665, 7.484, 20.6], [0.916, 9.879, 22.618], [3.322, 8.627, 16.959], [7.919, 9.883, 22.618], [9.666, 4.957, 20.798], [6.167, 8.736, 22.19], [6.165, 10.211, 20.808], [0.918, 6.072, 21.08], [5.685, 3.525, 17.939], [9.391, 7.686, 17.281], [4.413, 9.882, 22.623], [2.871, 3.745, 17.874], [9.671, 7.485, 20.598], [2.667, 3.49, 22.198], [6.166, 3.493, 22.194], [7.914, 2.197, 22.57], [2.698, 1.847, 18.424], [9.664, 3.491, 22.196], [9.668, 10.211, 20.802], [6.135, 2.986, 15.152], [5.03, 9.371, 16.062], [9.694, 1.846, 18.26], [4.417, 2.195, 22.574], [3.85, 1.509, 16.658], [6.095, 6.012, 17.864], [0.916, 0.826, 21.096], [2.573, 1.276, 15.083], [0.936, 1.104, 19.023], [0.916, 7.436, 22.556], [1.403, 4.1, 16.551], [0.916, 4.635, 22.614], [2.354, 7.781, 15.351], [10.311, 3.794, 17.971], [6.35, 0.083, 16.956], [6.166, 4.958, 20.792], [7.919, 7.442, 22.552], [6.161, 2.238, 20.613], [2.668, 4.955, 20.8], [2.531, 7.208, 18.442], [7.917, 6.076, 21.078], [4.325, 6.318, 18.886], [4.418, 4.639, 22.614], [7.823, 6.01, 19.004], [2.666, 8.733, 22.188], [4.943, 5.475, 16.174], [10.05, 8.776, 18.79], [0.912, 2.192, 22.571], [6.196, 7.758, 16.821], [2.13, 6.217, 16.556], [8.654, 3.554, 14.45], [6.168, 7.488, 20.6], [9.54, 9.609, 13.782], [0.778, 6.272, 18.892], [10.249, 5.19, 15.856], [6.409, 8.914, 14.489], [4.07, 7.819, 14.557], [4.42, 7.442, 22.552], [4.426, 0.977, 19.018], [6.228, 1.647, 18.324], [2.666, 10.21, 20.804], [9.55, 10.339, 17.596], [4.099, -0.035, 14.56], [4.416, 6.074, 21.079], [9.29, 5.648, 17.706], [6.276, 6.537, 14.632], [1.395, 8.884, 18.623], [1.446, 9.966, 14.909], [8.264, 9.428, 15.901], [2.783, 3.447, 15.161], [0.08, 4.93, 13.423], [5.13, 6.703, 12.501], [8.821, 0.9, 12.686], [4.802, 9.176, 12.742], [1.184, 1.985, 16.576]]}, "notes_on_the_results": {"known_limit": "Where our DFT code holds a lanthanide's 4f shell in the core, it uses pslibrary's PAW files with an added f projector. That projector was set by agreement with VASP, so a repeat in VASP isn't wholly independent. "}, "run_times": ["melt and quench of 2 cells with the learned potential PET-MAD, 64 runs (154 atoms): 2,827 to 5,290 s each on 4 vCPUs (AMD EPYC).", "r²SCAN relaxation in our DFT code, 128 runs (154 atoms): 116 to 854 s each on 16 vCPUs (AMD EPYC, Intel Xeon).", "HSE06 single point in our DFT code, 4 runs (154 atoms): 492 to 603 s each on 16 vCPUs (AMD EPYC)."]}